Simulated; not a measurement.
{"formula": "HgGa2Te3Se", "space_group": "P1", "property": "electric field gradients and quadrupole couplings", "method": {"name": "r²SCAN+rVV10", "program": "dft", "known_error": "These runs use's own PAW data, which differ from the ground state's."}, "notes": ["The gradients are for atoms at rest. Vzz is the tensor's principal value of largest size. A coupling is the size of eQVzz/h, for the isotope's tabulated quadrupole moment Q (Stone, IAEA, INDC(NDS)-0833, 2021). A site's number counts its element's sites in the structure's order.", "Spin–orbit coupling is left out, which can move the gradients at and beside Hg and Te. In our tests it moved some heavy elements' by next to nothing, and Bi's in Bi₂Se₃ by over half.", "We haven't compared a gradient at Hg with measurement, so the known error doesn't cover it.", "The remaining notes are on the crystal's structure and ground state.", "Without spin–orbit coupling, a narrow gap in r²SCAN+rVV10 of a compound of Sb, Te, Hg or Tl can be too wide as well as too narrow.", "With spin–orbit coupling a gap in r²SCAN+rVV10 is usually too narrow, so it needn't be nearer the real one than the gap without."], "caution": "Some of these results are doubtful; see the notes after them.", "structure": {"cell": {"a": 6.045, "b": 6.084, "c": 7.135, "alpha": 114.88, "beta": 113.8, "gamma": 91.19}, "sites": [["Hg", "1a", 0, 0, 0], ["Ga", "1a", 0.5091, 0.5111, 0.9905], ["Ga", "1a", 0.7427, 0.2701, 0.508], ["Te", "1a", 0.1337, 0.1218, 0.7137], ["Te", "1a", 0.3888, 0.8627, 0.278], ["Te", "1a", 0.8916, 0.427, 0.2772], ["Se", "1a", 0.5984, 0.6091, 0.7282]], "relaxed_in": "r²SCAN+rVV10", "starting_structure": "a calculated one from the Open Quantum Materials Database"}, "values": {"sites": {"Hg": {"Vzz_1e21_V_per_m2": 5.37, "asymmetry": 0.99, "isotope": "201Hg", "quadrupole_coupling_size_MHz": 50.2, "highest_NQR_line_MHz": 29.0}, "Ga1": {"Vzz_1e21_V_per_m2": -1.18, "asymmetry": 0.6, "isotope": "69Ga", "quadrupole_coupling_size_MHz": 4.87, "highest_NQR_line_MHz": 2.58}, "Ga2": {"Vzz_1e21_V_per_m2": 1.47, "asymmetry": 0.21, "isotope": "69Ga", "quadrupole_coupling_size_MHz": 6.08, "highest_NQR_line_MHz": 3.06}, "Te1": {"Vzz_1e21_V_per_m2": -25.7, "asymmetry": 0.45}, "Te2": {"Vzz_1e21_V_per_m2": -24.8, "asymmetry": 0.49}, "Te3": {"Vzz_1e21_V_per_m2": -25.6, "asymmetry": 0.45}, "Se": {"Vzz_1e21_V_per_m2": -18.1, "asymmetry": 0.58}}}, "ground_state": {"method": "r²SCAN+rVV10", "program": "dft", "energy_above_hull_meV_per_atom": 11, "magnetic_order": "none"}, "notes_on_the_results": {"notes": ["Where the asymmetry is near 1, Vzz's sign and axis say little."]}, "run_times": {"this_property": ["r²SCAN+rVV10 single point with electric field gradients (7 atoms, 180 k-points): 65 s on 4 vCPUs (Intel Xeon)."]}}